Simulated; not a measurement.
{"formula": "LaNiPdSbAs", "space_group": "P4/nmm", "property": "relaxed structure and formation energy", "method": {"name": "r²SCAN", "program": "dft", "known_error": "On compounds other than oxides and halides in our tests, it missed measured formation enthalpies by 0.06 eV per atom and volumes by 1.6% on average. Its competing phases and elements may have used any of our builds. Put on one zero, their energies agreed within 0.13 meV per atom in nine of ten, but about one magnetic run in fifty ended in another state."}, "notes": ["A learned potential took the relaxation's first steps, and DFT finished it. No distortion of lower symmetry was looked for, except any that an order of spins or orbitals brings, so the crystal may be unstable against one.", "The values with spin–orbit coupling rest on a further run, with no atom moved. All the others leave it out.", "The hull is built from a list of measured and predicted phases of these elements, in the same method. Most of those were relaxed by a learned potential and then loosely by DFT, which in a few left the potential's cell as it was.", "In our tests the cohesive energies of 22 transition metals missed by 0.4 eV per atom on average, and a compound carries its elements' errors in proportion.", "The states at the Fermi level are averaged over about 0.1 eV.", "Our list of phases has no other structure of this formula, so none was compared."], "structure": {"origin_choice": 2, "cell": {"a": 4.476, "c": 9.907}, "sites": [["La", "2c", 0.25, 0.25, 0.2689], ["Ni", "2c", 0.25, 0.25, 0.5945], ["Pd", "2a", 0.75, 0.25, 0], ["Sb", "2c", 0.25, 0.25, 0.8514], ["As", "2b", 0.75, 0.25, 0.5]], "relaxed_in": "r²SCAN", "before_relaxation": {"source": "a calculated one from the Open Quantum Materials Database", "space_group": "P4/nmm", "origin_choice": 2, "cell": {"a": 4.489, "c": 9.95}, "sites": [["La", "2c", 0.25, 0.25, 0.2682], ["Ni", "2c", 0.25, 0.25, 0.596], ["Pd", "2a", 0.75, 0.25, 0], ["Sb", "2c", 0.25, 0.25, 0.8513], ["As", "2b", 0.75, 0.25, 0.5]]}}, "values": {"formation_energy_eV_per_atom": -0.972, "energy_above_hull_meV_per_atom": 0, "cohesive_energy_eV_per_atom": 4.59, "band_gap_eV": 0.0, "states_at_fermi_level_per_eV_per_atom": 0.36, "unenhanced_sommerfeld_coefficient_mJ_per_K2_per_mol_of_atoms": 0.84, "density_g_per_cm3": 8.38, "volume_Å3_per_atom": 19.85, "magnetic_order": "none", "formation_energy_with_spin_orbit_eV_per_atom": -0.969, "band_gap_with_spin_orbit_eV": 0.0, "states_at_fermi_level_with_spin_orbit_per_eV_per_atom": 0.36, "dimensions_of_bonding": 3, "is_polar": false, "nearest_neighbours_Å": {"Ni–As": 2.43, "Ni–Sb": 2.54, "Pd–Sb": 2.68, "La–As": 3.2}, "neighbours": {"La": "4 As at 3.20 Å, 5 Ni (1 at 3.23 and 4 at 3.44 Å), 4 Sb at 3.38 Å and 4 Pd at 3.48 Å", "Ni": "4 As at 2.43 Å, 1 Sb at 2.54 Å and 5 La (1 at 3.23 and 4 at 3.44 Å)", "Pd": "4 Sb at 2.68 Å, 4 Pd at 3.17 Å and 4 La at 3.48 Å", "Sb": "1 Ni at 2.54 Å, 4 Pd at 2.68 Å and 4 La at 3.38 Å", "As": "4 Ni at 2.43 Å and 4 La at 3.20 Å [AsNi₄La₄ triangular dodecahedron]"}, "shortest_distances_of_other_pairs_Å": {"Ni–Ni": 3.68}, "lowest_mixture_of_other_formulas": [{"formula": "LaNiPdAs2", "space_group": "P4/nmm", "share_of_atoms": 0.5, "formation_energy_eV_per_atom": -1.007, "structure_is_by_analogy": true}, {"formula": "LaNiPdSb2", "space_group": "P4/nmm", "share_of_atoms": 0.5, "formation_energy_eV_per_atom": -0.879, "structure_is_from": "OQMD"}], "energy_above_that_mixture_meV_per_atom": -29}, "notes_on_the_results": {"notes": ["Through its 4 As, La shares a face with 1 Ni, edges with 4 La and 4 Ni, and corners with 4 La (La–As–La 89°) and 4 Ni. Through its 4 As, Ni shares a face with 1 La, edges with 4 La and 4 Ni, and corners with 4 La and 4 Ni (Ni–As–Ni 135°). That count leaves out Pd and Sb.", "The formation energy is relative to double hcp La, ferromagnetic fcc Ni, fcc Pd (ferromagnetic in r²SCAN, unlike the real metal; the moments lower that metal by about 10 meV per Pd atom), rhombohedral Sb and black As (not its usual form).", "No lower state came from starting with parallel or opposed spins."]}, "run_times": {"relaxation_and_ground_state": ["The learned potential PET-OMat, first guess at the structure, which DFT may not use (10 atoms): 7 s on 4 vCPUs (AMD EPYC).", "r²SCAN single point, 8 runs (10 atoms): from 11 s (196 k-points, light settings) to 27 s (192 k-points, spin-polarised, light settings) on 4 vCPUs (AMD EPYC), summing to 2.4 min.", "r²SCAN single point, 4 runs (20 atoms, spin-polarised, light settings): from 13 s to 31 s (both of those: 96 k-points) on 16 vCPUs (AMD EPYC), summing to 77 s.", "r²SCAN relaxation, 2 runs (10 atoms): 8 s (196 k-points, 6 steps) and 18 s (432 k-points, 5 steps) on 16 vCPUs (AMD EPYC).", "r²SCAN single point with band energies (10 atoms, 256 k-points, bands at 115 k-points): 13 s on 16 vCPUs (AMD EPYC).", "r²SCAN single point with density of states (10 atoms, 147 k-points, 1,176-point k-mesh for the density of states): 11 s on 16 vCPUs (AMD EPYC).", "r²SCAN+SOC single point with density of states (10 atoms, 147 k-points, 1,176-point k-mesh for the density of states): 36 s on 16 vCPUs (AMD EPYC).", "Together these used 53 vCPU-minutes."]}}